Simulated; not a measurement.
{"formula": "MgIn8Sn2", "space_group": "C2/m", "property": "relaxed structure and formation energy", "method": {"name": "r²SCAN", "program": "dft", "known_error": "On alloys and other crystals with few anions or none in our tests, it missed measured formation enthalpies by 0.05 eV per atom and volumes by 1.5% on average. Its competing phases and elements may have used any of our builds. Put on one zero, their energies agreed within 0.13 meV per atom in nine of ten, but about one magnetic run in fifty ended in another state."}, "notes": ["A learned potential took the relaxation's first steps, and DFT finished it. No distortion of lower symmetry was looked for, except any that an order of spins or orbitals brings, so the crystal may be unstable against one.", "The hull is built from a list of measured and predicted phases of these elements, in the same method. Most of those were relaxed by a learned potential and then loosely by DFT, which in a few left the potential's cell as it was.", "The states at the Fermi level are averaged over about 0.1 eV.", "A label such as In1 counts that element's sites, in the structure's order.", "The formation energy is relative to hcp Mg, tetragonal In and grey Sn.", "Our list of phases has no other structure of this formula, so none was compared.", "r²SCAN puts grey tin, the reference for Sn, about 0.1 eV per atom too far below white tin, the metal (against the real difference in Mehl et al., arXiv:2010.07168). So a metal's formation energy can be about 0.1 eV too high for each Sn atom, as our fit to measured intermetallics also finds, with a wide scatter. That changes its energy above the hull only where elemental Sn is a competing phase."], "values": {"formation_energy_eV_per_atom": 0.047, "energy_above_hull_meV_per_atom": 96, "cohesive_energy_eV_per_atom": 2.45, "band_gap_eV": 0.0, "states_at_fermi_level_per_eV_per_atom": 0.37, "unenhanced_sommerfeld_coefficient_mJ_per_K2_per_mol_of_atoms": 0.88, "density_g_per_cm3": 6.26, "volume_Å3_per_atom": 28.48, "magnetic_order": "none", "formation_energy_with_spin_orbit_eV_per_atom": 0.045, "band_gap_with_spin_orbit_eV": 0.0, "states_at_fermi_level_with_spin_orbit_per_eV_per_atom": 0.37, "dimensions_of_bonding": 3, "is_polar": false, "nearest_neighbours_Å": {"In–In": 2.93, "In–Sn": 2.99, "Mg–In": 3.02}, "neighbours": {"Mg": "6 In (4 at 3.02 and 2 at 3.07 Å) and 4 Sn (2 at 3.06 and 2 at 3.29 Å)", "In1": "6 In at 2.93 to 3.59 Å, 2 Sn at 2.99 and 3.23 Å and 1 Mg at 3.07 Å", "In2": "9 In at 3.10 to 3.66 Å and 1 Sn at 3.19 Å", "In3": "7 In at 2.93 to 3.76 Å, 1 Mg at 3.02 Å and 1 Sn at 3.03 Å", "Sn": "5 In at 2.99 to 3.23 Å, 2 Mg at 3.06 and 3.29 Å and 1 Sn at 3.19 Å"}, "lowest_mixture_of_other_formulas": [{"formula": "In", "space_group": "Cmce", "share_of_atoms": 0.727, "formation_energy_eV_per_atom": -0.019, "lies_below_the_elements_reference": true, "structure_is_by_analogy": true}, {"formula": "Mg2Sn", "space_group": "Fm-3m", "share_of_atoms": 0.136, "formation_energy_eV_per_atom": -0.26, "structure_is_from": "the Materials Project"}, {"formula": "Sn", "share_of_atoms": 0.136}], "energy_above_that_mixture_meV_per_atom": 96}, "structure": {"cell": {"a": 12.187, "b": 9.403, "c": 5.486, "beta": 94.75}, "sites": [["Mg", "2a", 0, 0, 0], ["In", "4i", 0.2515, 0, 0.0946], ["In", "4i", 0.3923, 0, 0.6498], ["In", "8j", 0.0835, 0.2759, 0.8039], ["Sn", "4i", 0.131, 0, 0.5485]], "relaxed_in": "r²SCAN", "before_relaxation": {"source": "a calculated one from the Alexandria database", "space_group": "C2/m", "cell": {"a": 12.568, "b": 9.471, "c": 5.469, "beta": 97.66}, "sites": [["Mg", "2a", 0, 0, 0], ["In", "4i", 0.2506, 0, 0.0887], ["In", "4i", 0.3911, 0, 0.6557], ["In", "8j", 0.08, 0.2757, 0.8003], ["Sn", "4i", 0.1295, 0, 0.5387]]}}, "notes_on_the_results": {"notes": ["The values with spin–orbit coupling rest on a further run, with no atom moved. All the others leave it out. The coupling's change in the states at the Fermi level is only rough, above all near a band's edge, since its tetrahedra aren't corrected for the bands' curvature.", "No moments survive from a start with parallel spins."]}, "run_times": {"relaxation_and_ground_state": ["The learned potential PET-MAD, first guess at the structure, which DFT may not use (11 atoms): 8 s on 4 vCPUs (AMD EPYC).", "r²SCAN single point, 2 runs (11 atoms): 11 s (120 k-points, light settings) and 13 s (30 k-points, spin-polarised) on 4 vCPUs (Intel Xeon).", "r²SCAN single point, 2 runs (11 atoms): 13 s (288 k-points) and 13 s (120 k-points, spin-polarised, light settings) on 16 vCPUs (Intel Xeon).", "r²SCAN relaxation (11 atoms, 128 k-points, 6 steps): 12 s on 16 vCPUs (Intel Xeon).", "r²SCAN single point with band energies (11 atoms, 147 k-points, bands at 228 k-points): 29 s on 16 vCPUs (Intel Xeon).", "r²SCAN single point with density of states (11 atoms, 75 k-points, 600-point k-mesh for the density of states): 10 s on 16 vCPUs (Intel Xeon).", "r²SCAN+SOC single point with density of states (11 atoms, 75 k-points, 600-point k-mesh for the density of states): 46 s on 16 vCPUs (Intel Xeon).", "Together these used 35 vCPU-minutes."]}}